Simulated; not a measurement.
{"formula": "Rb2Li2P2Se6", "space_group": "C2/m", "property": "orbital make-up of the electronic states", "method": {"name": "r²SCAN+rVV10, with Löwdin's projections of the states", "program": "our DFT code", "known_error": "In our tests on 61 crystals, our DFT code and VASP agreed within 0.05 eV on a centre and 1 point on a share nine times in ten, but another choice of orbitals often changes a share by 10 to 60% of itself, and typically moves a centre by 0.1 eV, or by 0.3 for an early metal's d and 0.7 for a metal's p."}, "notes": ["Our DFT code projects the states on free atoms' orbitals, made orthogonal by Löwdin's method, and our own script averages over energy, so counts and shares are approximate.", "A shell's centre is the mean energy of the middle 80% of its filled states, over all its element's atoms, and its marks are the means around their 10% and 90% points. Its count includes its share of the bonds, so a formally empty shell has one too.", "Energies are from the valence-band top, and states are counted down to −17 eV. A shell may have gaps between its marks, so its centre is a mean and needn't be a level. Weight in a distant band can pull a mark far out, and the centre too.", "The shares of the highest filled and the lowest empty state are means over any states that are degenerate with them. Those within 0.3 eV can differ, since a flatter band nearby can outweigh that state.", "These states are calculated without spin–orbit coupling, which would split Rb 4p and Se 4p.", "The remaining notes are on the crystal's structure and ground state.", "The gap in r²SCAN+rVV10 is typically 20 to 30% too narrow, by our tests."], "caution": "Some of these results are doubtful; see the notes after them.", "values": {"filled_shells": {"Rb 4p": {"electrons_per_atom": 6.0, "centre_eV": -10.77, "lower_mark_eV": -10.9, "upper_mark_eV": -10.7}, "P 3p": {"electrons_per_atom": 3.0, "centre_eV": null, "lower_mark_eV": null, "upper_mark_eV": -3.2}, "Se 4p": {"electrons_per_atom": 4.7, "centre_eV": -2.11, "lower_mark_eV": -5.4, "upper_mark_eV": -0.7}}, "shares_within_0.3_eV_of_the_valence_band_top_percent": {"Se 4p": 99, "the rest": 1}, "shares_within_0.3_eV_of_the_conduction_band_bottom_percent": {"Se 4p": 51, "P 3p": 4, "the rest": 44}, "shares_of_the_highest_filled_state_percent": {"Se 4p": 99, "the rest": 1}, "shares_of_the_lowest_empty_state_percent": {"Se 4p": 50, "P 3p": 2, "the rest": 48}}, "structure": {"cell": {"a": 12.624, "b": 7.436, "c": 7.36, "beta": 97.92}, "sites": [["Rb", "4i", 0.159, 0, 0.3494], ["Li", "4g", 0, 0.3091, 0], ["P", "4i", 0.4799, 0, 0.345], ["Se", "4i", 0.369, 0, 0.7698], ["Se", "8j", 0.1079, 0.2519, 0.7315]], "relaxed_in": "r²SCAN+rVV10", "starting_structure": "a calculated one from the Alexandria database"}, "ground_state": {"method": "r²SCAN+rVV10", "program": "our DFT code", "energy_above_hull_meV_per_atom": 39, "magnetic_order": "none"}, "notes_on_the_results": {"notes": ["Part of P 3p lies far down, among the s bands, which pull its lower mark down to −12.9 eV, and can pull its centre too, which comes out at −6.57 eV, so neither is given as a value.", "The highest energy at which Rb 4p holds most of the states is −10.70 eV, and the next band begins 0.45 eV above that.", "The rest of the states lies in shells that aren't named, such as most elements' outer s, or in no orbital, as between the atoms. At the conduction-band bottom it is so large that the named shells are a poor description. Most metals' empty p shells aren't projected on, so their neighbours' counts and shares take in part of that weight."]}, "run_times": {"this_property": ["Our DFT code, r²SCAN+rVV10 single point with density of states (12 atoms, 4×4×4 k-mesh, 648-point k-mesh for the density of states): 33 s on 16 vCPUs (Intel Xeon)."]}}